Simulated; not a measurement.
{"formula": "La2Ge9", "space_group": "Pmmn", "property": "relaxed structure and formation energy", "method": {"name": "r²SCAN", "program": "dft", "known_error": "On alloys and other crystals with few anions or none in our tests, it missed measured formation enthalpies by 0.05 eV per atom and volumes by 1.5% on average. Its competing phases and elements may have used any of our builds. Put on one zero, their energies agreed within 0.13 meV per atom in nine of ten, but about one magnetic run in fifty ended in another state."}, "notes": ["A learned potential took the relaxation's first steps, and DFT finished it. No distortion of lower symmetry was looked for, except any that an order of spins or orbitals brings, so the crystal may be unstable against one.", "The hull is built from a list of measured and predicted phases of these elements, in the same method. Most of those were relaxed by a learned potential and then loosely by DFT, which in a few left the potential's cell as it was.", "The states at the Fermi level are averaged over about 0.1 eV.", "A label such as La1 counts that element's sites, in the structure's order.", "The formation energy is relative to double hcp La and diamond Ge.", "Our list of phases has no other structure of this formula, so none was compared."], "values": {"formation_energy_eV_per_atom": -0.343, "energy_above_hull_meV_per_atom": 73, "cohesive_energy_eV_per_atom": 4.23, "band_gap_eV": 0.0, "states_at_fermi_level_per_eV_per_atom": 0.3, "unenhanced_sommerfeld_coefficient_mJ_per_K2_per_mol_of_atoms": 0.71, "density_g_per_cm3": 6.28, "volume_Å3_per_atom": 22.4, "magnetic_order": "none", "dimensions_of_bonding": 3, "is_polar": false, "nearest_neighbours_Å": {"Ge–Ge": 2.47, "La–Ge": 3.07}, "neighbours": {"La1": "13 Ge at 3.09 to 3.39 Å and 2 La at 3.98 Å", "La2": "13 Ge at 3.07 to 3.53 Å and 2 La at 3.98 Å", "Ge1": "8 Ge (4 at 2.89 and 4 at 3.02 Å) and 2 La at 3.07 and 3.09 Å", "Ge2": "5 Ge (1 at 2.52, 2 at 2.55 and 2 at 3.02 Å) and 3 La (2 at 3.26 and 1 at 3.37 Å)", "Ge3": "3 Ge (1 at 2.47 and 2 at 2.51 Å) and 3 La (2 at 3.25 and 1 at 3.44 Å)", "Ge4": "5 Ge (1 at 2.52, 2 at 2.62 and 2 at 2.89 Å) and 3 La (2 at 3.22 and 1 at 3.39 Å)", "Ge5": "3 Ge (1 at 2.47 and 2 at 2.55 Å) and 3 La (2 at 3.28 and 1 at 3.53 Å) [1 more Ge at 3.17 Å]"}, "lowest_mixture_of_other_formulas": [{"formula": "La6Ge11", "space_group": "P2_1/c", "share_of_atoms": 0.515, "formation_energy_eV_per_atom": -0.808, "structure_is_from": "the Materials Project"}, {"formula": "Ge", "share_of_atoms": 0.485}], "energy_above_that_mixture_meV_per_atom": 73}, "structure": {"origin_choice": 2, "cell": {"a": 3.982, "b": 9.844, "c": 12.573}, "sites": [["La", "2a", 0.25, 0.25, 0.1174], ["La", "2a", 0.25, 0.25, 0.6273], ["Ge", "2a", 0.25, 0.25, 0.8713], ["Ge", "4e", 0.25, 0.5598, 0.231], ["Ge", "4e", 0.25, 0.5725, 0.5221], ["Ge", "4e", 0.25, 0.5766, 0.0311], ["Ge", "4e", 0.25, 0.5889, 0.718]], "relaxed_in": "r²SCAN", "before_relaxation": {"source": "a guess, made by putting other elements into another crystal's structure, and relaxing or resizing it with learned potentials", "space_group": "Pmmn", "origin_choice": 2, "cell": {"a": 3.985, "b": 9.722, "c": 12.565}, "sites": [["La", "2a", 0.25, 0.25, 0.1145], ["La", "2a", 0.25, 0.25, 0.6291], ["Ge", "2a", 0.25, 0.25, 0.8715], ["Ge", "4e", 0.25, 0.5573, 0.2324], ["Ge", "4e", 0.25, 0.5752, 0.5219], ["Ge", "4e", 0.25, 0.5818, 0.034], ["Ge", "4e", 0.25, 0.5968, 0.7175]]}}, "notes_on_the_results": {"notes": ["The relaxed crystal is itself among the listed phases, one built by analogy with a form of Nd₂Ge₉.", "No moments survive from a start with parallel spins."]}, "run_times": {"relaxation_and_ground_state": ["The learned potential PET-MAD, first guess at the structure, which DFT may not use (22 atoms): 10 s on 4 vCPUs (AMD EPYC).", "r²SCAN single point, 2 runs (22 atoms): 42 s (72 k-points, light settings) and 55 s (20 k-points, spin-polarised) on 4 vCPUs (Intel Xeon).", "r²SCAN single point, 2 runs (22 atoms): 34 s (72 k-points, spin-polarised, light settings) and 36 s (192 k-points) on 16 vCPUs (Intel Xeon).", "r²SCAN relaxation (22 atoms, 84 k-points, 7 steps): 45 s on 16 vCPUs (Intel Xeon).", "r²SCAN single point with band energies (22 atoms, 96 k-points, bands at 117 k-points): 54 s on 16 vCPUs (Intel Xeon).", "Together these used 52 vCPU-minutes."]}}